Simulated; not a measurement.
{"formula": "CaAu2O4", "space_group": "I4_1/a", "property": "point defect", "of": {"defect": "La on Ca's site"}, "method": {"name": "DD-RSH-CAM supercell at one k-point, with the atoms held where r²SCAN left them after a search in PBEsol, and corrected for its size", "program": "VASP 6.6.1, with our DFT code for the band gap and the permittivities, and pydefect 0.10.1 for the correction", "known_error": "Seventeen donors' levels were 0.19 eV from measured ones on average, but the six deeper than 0.1 eV were 0.4 off and the worst 1.7."}, "notes": ["Charges from +1 to −1 were calculated, in a supercell of 70 atoms whose images lie 10.1 Å apart. There, at one mean-value k-point, away from Γ, VASP relaxed eight defect structures with PBEsol, and then, with r²SCAN, the best at each charge that the defect held. A relaxation stops, often at its first step in the second functional, once it is predicted to gain under 4 meV more in the first or 8 meV in the second, and that gain is counted. One that runs out of steps may have up to 50 meV left. The size correction (after Kumagai and Oba) uses a static permittivity of 9.5 to 11.8 by axis.", "Only the nearest neighbours are listed, so longer bonds may be left out.", "The remaining notes are on the crystal's structure and ground state.", "The measured crystal that matches it was made under high pressure, and may be only metastable at normal pressure.", "In our tests on compounds of Rh, Ir, Pd, Pt or Au with oxygen or a halogen, the gap in r²SCAN was typically 30 to 50% narrower than HSE06's, which may itself be too wide.", "With spin–orbit coupling a gap in r²SCAN is usually too narrow, so it needn't be nearer the real one than the gap without."], "caution": "Some of these results are doubtful; see the notes after them.", "values": {"host_band_gap_eV": 4.16, "stable_charges": [1, 0], "further_charges_may_be_stable": true, "transition_levels": [{"charges": "+1/0", "above_valence_band_eV": 3.53, "below_conduction_band_eV": 0.64}]}, "structure": {"origin_choice": 2, "cell": {"a": 6.012, "c": 10.07}, "sites": [["Ca", "4a", 0, 0.25, 0.125], ["Au", "8d", 0, 0, 0.5], ["O", "16f", 0.1564, 0.0445, 0.3256]], "relaxed_in": "r²SCAN", "starting_structure": "a measured one from the Crystallography Open Database"}, "ground_state": {"method": "r²SCAN", "program": "our DFT code", "energy_above_hull_meV_per_atom": 0, "magnetic_order": "none"}, "notes_on_the_results": {"notes": ["VASP then ran DD-RSH-CAM on two of the defect's structures and on the perfect cell, with the atoms held. Those are the states that were stable in r²SCAN or might become so, and the hybrid hasn't tested any other charge. The valence-band top is the perfect cell's highest level, moved by r²SCAN's step from its k-point to the true top, and the gap of 4.2 eV is DD-RSH-CAM's by our DFT code. These values leave out spin–orbit coupling, which narrows the ground state's gap by 0.15 eV. DD-RSH-CAM's share of exact exchange falls from 100% at short range to 16% at long range, which is the inverse of the crystal's electronic permittivity, and is half way between at 0.3 Å. Where a band edge is made of d levels whose shell isn't full, DD-RSH-CAM's gap can be far too wide: by 1 to 3 eV in the monoxides from MnO to NiO (Liu et al., 2020, J. Phys.: Condens. Matter 32, 015502). In our tests it is 0.7 eV too wide in TiO₂, whose shell is empty, and in LiCoO₂, whose cobalt has no moment, it is 6.5 eV where HSE06 gives 4.2.", "As the Fermi level rises through the gap, the defect's charge goes from +1 to 0. (+1/0) lies 3.53 eV above the valence-band top and 0.64 eV below the conduction-band bottom. No negative state was found to be stable in the gap (but no starting structure put a second electron into the first one's distortion).", "Counting from the valence-band top, the study from r²SCAN's energies, in HSE06's gap of 3.4 eV, has (+1/0) at 2.84 eV. That puts (+1/0) 0.51 eV below HSE06's conduction-band bottom. That study's energy at a charge of 0 isn't plain r²SCAN's, whose self-interaction tends to spread a carrier. The trapped electron's energy is taken from its orbital, as calculated in the same structure without that carrier. Not all of that study's levels are settled.", "At a charge of +1, it has 8 O at 2.49 to 2.55 Å, where Ca had 8 O at 2.46 to 2.55 Å. At a charge of 0, with one unpaired electron and 47% of the atoms' spin on one Au, it has 8 O at 2.46 to 2.56 Å, where Ca had 8 O at 2.46 to 2.55 Å.", "With self-interaction taken out, the study in r²SCAN traps an electron 0.51 eV from the conduction-band bottom, at a charge of 0. Methods can differ by half an eV or more on such a carrier, even on one structure.", "Where La has a partly filled d or f shell, its levels are less sure, since its structures and spins are r²SCAN's, and a hybrid too can misplace such a shell. At a charge of −1 the extra electrons spread widely from each of the search's usual starting structures that settled in PBEsol, whose conduction band lies too low. So four distorted starting structures were relaxed again at a k-point where that band lies 0.21 eV higher. None gave a settled structure with those electrons localised in the gap. A DX centre isn't ruled out."]}, "run_times": {"this_property": ["Our DFT code, r²SCAN DFPT permittivity and Born charges with their ground state (14 atoms, 75 k-points, further k-points of its own for the field's response): 10 s on 16 vCPUs (AMD EPYC).", "Our DFT code, RPA@r²SCAN dielectric matrix at one q-point with its ground state (14 atoms, 4 k-points, 759 empty bands, 150 eV screening cutoff): 15 s on 16 vCPUs (AMD EPYC).", "Our DFT code, DD-RSH-CAM single point (14 atoms, 4×4×4 k-mesh): 48 s on 16 vCPUs (AMD EPYC).", "Our DFT code, DD-RSH-CAM's screened stand-in single point with band energies (14 atoms, 4×4×4 k-mesh, bands at 1 k-point): 2.0 min on 16 vCPUs (AMD EPYC).", "Our DFT code, r²SCAN single point (14 atoms, 4×4×4 k-mesh): 8 s on 4 vCPUs (AMD EPYC).", "Our DFT code, HSE06 single point with band energies (14 atoms, 4×4×4 k-mesh, bands at 1 k-point): 33 s on 16 vCPUs (AMD EPYC).", "Our DFT code, r²SCAN single point with band energies (14 atoms, 5×5×5 k-mesh, bands at 4 k-points): 9 s on 4 vCPUs (AMD EPYC).", "Our DFT code, r²SCAN DFPT Γ-point phonons, permittivity and Born charges with their ground state (14 atoms, 75 k-points, further k-points of its own for the field's response): 26 s on 16 vCPUs (AMD EPYC).", "pydefect, finite-size charge corrections, 12 runs: 2 to 3 s each on 4 vCPUs (Intel Xeon), summing to 26 s.", "Its runs, timed or not, include those on the perfect crystal, and the semilocal search for the defect's structures."]}}